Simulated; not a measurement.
{"material": "amorphous Nb₀.₈Ti₀.₂O₁.₄₆N₀.₆₃ on 4H-SiC", "family": "amorphous insulators on GaN and silicon carbide", "design": {"channel": "4H-SiC", "host": "Nb", "guest": "Ti", "share": 0.2, "nitrogen": 0.3}, "what": "one cell of amorphous Nb₀.₈Ti₀.₂O₁.₄₆N₀.₆₃", "formula": "Nb28Ti7N22O51", "method": "Quenched from the melt with the learned potential PET-MAD, which also gave the vibrations, and relaxed with its cell in r²SCAN (our DFT code). The gap with vibrations is from one snapshot, so its difference from the gap at rest is noisy. A gap is at Γ. It passes over one filled level for every 20 anions, and up to as many empty ones that are spread over fewer than ten atoms. The optical permittivity is from r²SCAN in VASP.", "check_against_measurements": {"summary": "Barriers for holes were compared with 18 photoemission values from three groups, mostly of simple oxides on GaN. A change of insulator within one group's values was 0.63 eV off, against 1.03 eV for predicting no change, but among the metal oxides alone it was hardly better than predicting no change. Barriers for electrons failed the same check (1.6 eV off, no better than no change), and oxynitrides, the interface's own dipole and the other properties are unchecked.", "properties": {"barrier for holes": {"bar": "missed, with an error in a change of 0.63 eV, where 0.5 was allowed and predicting no change gives 1.03", "least_change_taken_as_resolved": "0.65 eV"}}, "failed": {"barrier for electrons": "an error in a change of 1.63 eV, against a bar of 0.50 and 1.60 for predicting no change"}}, "known_limit": "Against 12 measured cases on GaN and SiC, ten of this method's conduction edges were within about 0.8 eV, as often high as low. MgO's was about 3 eV too low, and that of an oxide of Al and Ti 1.5 eV too high. So a change in the barrier for electrons between insulators was no better than predicting none.", "caveats": ["By our own rule, a cell is partly crystallised if its cations' strongest Bragg peak is over half a perfect crystal's. Glassy ones have 0.15 to 0.4 of it, and some lie between.", "The hybrid's gaps of these glasses can miss those of real films by about 2 eV either way. Silica's is 9.9 eV against a measured 8.9 (Afanas'ev and Stesmans, 2000), and MgO's barriers on GaN are 2.3 eV for holes and 0.1 for electrons, against a measured 1.2 and 2.8 (Supardan and colleagues, 2019)."], "quench_ps": 14.4, "partly_crystallised": false, "gap_ev": {"r2scan": 2.567, "hse06": 3.383, "dielectric_dependent_pbe0": 3.628, "dielectric_dependent_pbe0_with_vibrations": 3.427}, "cations": {"Nb": {"anions_around": 5.5, "median_bond_angstrom": 1.993}, "Ti": {"anions_around": 5.429, "median_bond_angstrom": 1.953}}, "largest_force_left_ev_angstrom": 0.035, "structure_from_learned_potential": {"lattice_angstrom": [[11.688, 0.0, 0.0], [0.0, 11.688, 0.0], [0.0, 0.0, 11.688]], "sites_fractional": [["Nb", 0.1143, 0.47, 0.4829], ["O", 0.3326, 0.1579, 0.599], ["O", 0.666, 0.6593, 0.1509], ["Nb", 0.4789, 0.3822, 0.8467], ["O", 0.0709, 0.0037, 0.4877], ["O", 0.2779, 0.0299, 0.4399], ["N", 0.8758, 0.6635, 0.3518], ["O", 0.5229, 0.175, 0.0903], ["O", 0.0723, 0.1638, 0.9488], ["O", 0.8029, 0.8919, 0.8512], ["N", 0.7193, 0.3319, 0.6163], ["O", 0.7523, 0.9127, 0.4339], ["O", 0.7166, 0.4872, 0.4454], ["N", 0.7483, 0.8433, 0.1975], ["Ti", 0.8752, 0.868, 0.7135], ["Nb", 0.1814, 0.1504, 0.5283], ["Ti", 0.3366, 0.6207, 0.5821], ["O", 0.2799, 0.6772, 0.7344], ["Nb", 0.62, 0.985, 0.5116], ["Nb", 0.8736, 0.2994, 0.6134], ["O", 0.3005, 0.8863, 0.295], ["Nb", 0.6125, 0.4435, 0.5697], ["Nb", 0.657, 0.1815, 0.0076], ["O", 0.147, 0.402, 0.9369], ["O", 0.6469, 0.7096, 0.4031], ["O", 0.7378, 0.0647, 0.1113], ["O", 0.7476, 0.0969, 0.5287], ["Nb", 0.9754, 0.1906, 0.3236], ["N", 0.9194, 0.8477, 0.5357], ["O", 0.3102, 0.4702, 0.6664], ["N", 0.5037, 0.872, 0.0982], ["N", 0.2024, 0.3177, 0.508], ["Nb", 0.2186, 0.8697, 0.8027], ["Nb", 0.4376, 0.9131, 0.9501], ["N", 0.1391, 0.844, 0.9944], ["Ti", 0.5065, 0.752, 0.4605], ["N", 0.4858, 0.3638, 0.5072], ["N", 0.9098, 0.043, 0.3157], ["N", 0.2537, 0.5711, 0.4414], ["Nb", 0.2366, 0.5584, 0.8365], ["Nb", 0.8574, 0.355, 0.1557], ["N", 0.734, 0.2961, 0.0901], ["Nb", 0.5821, 0.7946, 0.2103], ["Nb", 0.0143, 0.1171, 0.7796], ["Nb", 0.8642, 0.4952, 0.3718], ["Ti", 0.4331, 0.0958, 0.7447], ["O", 0.0915, 0.5205, 0.7681], ["Nb", 0.0079, 0.5236, 0.9318], ["N", 0.1738, 0.8625, 0.6526], ["N", 0.8029, 0.6514, 0.6066], ["Ti", 0.1013, 0.9955, 0.0209], ["Nb", 0.6674, 0.9735, 0.8043], ["Nb", 0.887, 0.0119, 0.5028], ["O", 0.8549, 0.313, 0.3245], ["Nb", 0.7947, 0.7422, 0.4698], ["O", 0.3796, 0.5003, 0.8995], ["O", 0.3084, 0.0323, 0.013], ["O", 0.4882, 0.6085, 0.5513], ["O", 0.3845, 0.1129, 0.2322], ["O", 0.949, 0.1945, 0.4966], ["N", 0.9475, 0.4424, 0.5699], ["O", 0.3403, 0.7604, 0.4982], ["O", 0.5173, 0.0708, 0.8849], ["O", 0.8858, 0.54, 0.8218], ["N", 0.9406, 0.6327, 0.0475], ["O", 0.984, 0.7477, 0.7264], ["N", 0.8236, 0.5061, 0.2106], ["N", 0.9242, 0.0199, 0.6791], ["O", 0.1, 0.9838, 0.8466], ["O", 0.5641, 0.0467, 0.6735], ["Nb", 0.83, 0.6807, 0.1767], ["N", 0.1197, 0.1597, 0.6781], ["O", 0.3778, 0.2723, 0.948], ["O", 0.4352, 0.6997, 0.3006], ["O", 0.0705, 0.6311, 0.5596], ["O", 0.191, 0.6806, 0.2049], ["O", 0.9171, 0.2585, 0.762], ["O", 0.6017, 0.3181, 0.9175], ["O", 0.3437, 0.7956, 0.9153], ["O", 0.1303, 0.1556, 0.3523], ["O", 0.9477, 0.9881, 0.0415], ["O", 0.5078, 0.0899, 0.4539], ["O", 0.1276, 0.9947, 0.1857], ["N", 0.5403, 0.8975, 0.3506], ["O", 0.9932, 0.2391, 0.1675], ["O", 0.5695, 0.8612, 0.8633], ["Nb", 0.2776, 0.7039, 0.3415], ["Nb", 0.3558, 0.3299, 0.5907], ["O", 0.4284, 0.2687, 0.7383], ["N", 0.1498, 0.6216, 0.9572], ["O", 0.5559, 0.4646, 0.7293], ["N", 0.037, 0.4559, 0.3523], ["Nb", 0.8479, 0.968, 0.169], ["O", 0.9588, 0.3946, 0.0262], ["Nb", 0.3562, 0.1742, 0.0689], ["Nb", 0.9374, 0.5912, 0.6741], ["Ti", 0.076, 0.7964, 0.5548], ["Nb", 0.1561, 0.9638, 0.339], ["N", 0.3383, 0.9779, 0.7853], ["O", 0.5396, 0.8526, 0.5703], ["O", 0.1298, 0.8063, 0.395], ["O", 0.2237, 0.2534, 0.1199], ["Nb", 0.0839, 0.7279, 0.0877], ["O", 0.731, 0.1071, 0.8775], ["O", 0.9626, 0.8052, 0.1785], ["Ti", 0.0992, 0.2901, 0.0316], ["Nb", 0.4159, 0.0106, 0.343], ["O", 0.7243, 0.9084, 0.6579]]}, "structure_after_r2scan": {"lattice_angstrom": [[11.729, 0.447, 0.157], [0.447, 12.139, 0.029], [0.157, 0.029, 11.294]], "sites_fractional": [["Nb", 0.1323, 0.4787, 0.4832], ["O", 0.3475, 0.1738, 0.6144], ["O", 0.685, 0.6575, 0.1491], ["Nb", 0.5181, 0.4096, 0.8301], ["O", 0.0351, 0.0279, 0.4388], ["O", 0.265, 0.0463, 0.422], ["N", 0.8868, 0.6653, 0.3505], ["O", 0.4807, 0.2301, 0.0499], ["O", 0.0516, 0.157, 0.9443], ["O", 0.8014, 0.9154, 0.8705], ["N", 0.7313, 0.3553, 0.6308], ["O", 0.7368, 0.9137, 0.4409], ["O", 0.7288, 0.4927, 0.4369], ["N", 0.7558, 0.8416, 0.1961], ["Ti", 0.8711, 0.8816, 0.7279], ["Nb", 0.2059, 0.1832, 0.5175], ["Ti", 0.3496, 0.6214, 0.5791], ["O", 0.2778, 0.6769, 0.731], ["Nb", 0.5991, 0.9866, 0.5229], ["Nb", 0.8818, 0.3124, 0.6184], ["O", 0.3081, 0.8805, 0.3004], ["Nb", 0.6244, 0.4615, 0.5566], ["Nb", 0.6383, 0.2053, 0.0224], ["O", 0.1426, 0.3823, 0.9478], ["O", 0.6568, 0.7143, 0.3983], ["O", 0.6921, 0.0706, 0.1151], ["O", 0.7151, 0.0923, 0.5349], ["Nb", 0.9647, 0.1814, 0.3375], ["N", 0.917, 0.8547, 0.532], ["O", 0.3391, 0.477, 0.6687], ["N", 0.4993, 0.8442, 0.106], ["N", 0.2376, 0.3392, 0.5092], ["Nb", 0.2219, 0.866, 0.7965], ["Nb", 0.4333, 0.8895, 0.9609], ["N", 0.1244, 0.8381, 0.9831], ["Ti", 0.5148, 0.7574, 0.471], ["N", 0.5106, 0.3703, 0.504], ["N", 0.8656, 0.0555, 0.3131], ["N", 0.2684, 0.5803, 0.4432], ["Nb", 0.2506, 0.5546, 0.8315], ["Nb", 0.8535, 0.3543, 0.1625], ["N", 0.7239, 0.2922, 0.1222], ["Nb", 0.5968, 0.7799, 0.2166], ["Nb", 0.0153, 0.1154, 0.7657], ["Nb", 0.8881, 0.5042, 0.3727], ["Ti", 0.4005, 0.0939, 0.7628], ["O", 0.1107, 0.511, 0.7694], ["Nb", 0.0229, 0.5074, 0.9334], ["N", 0.1588, 0.8624, 0.6464], ["N", 0.8048, 0.6532, 0.5994], ["Ti", 0.0944, 0.9839, 0.0214], ["Nb", 0.651, 0.9814, 0.8223], ["Nb", 0.8593, 0.0142, 0.4999], ["O", 0.8759, 0.3274, 0.3356], ["Nb", 0.8007, 0.7516, 0.4675], ["O", 0.3874, 0.4835, 0.9036], ["O", 0.2919, 0.9946, 0.0192], ["O", 0.5054, 0.6092, 0.5437], ["O", 0.4191, 0.076, 0.1895], ["O", 0.9, 0.192, 0.5026], ["N", 0.9614, 0.4468, 0.5667], ["O", 0.3508, 0.7607, 0.5041], ["O", 0.4879, 0.0452, 0.9157], ["O", 0.8984, 0.5304, 0.8224], ["N", 0.9554, 0.6251, 0.0439], ["O", 0.9726, 0.7454, 0.7248], ["N", 0.8439, 0.5088, 0.2107], ["N", 0.9207, 0.0238, 0.6795], ["O", 0.1057, 0.99, 0.8439], ["O", 0.5497, 0.046, 0.6915], ["Nb", 0.8483, 0.6799, 0.1734], ["N", 0.1064, 0.169, 0.6442], ["O", 0.3122, 0.1789, 0.8771], ["O", 0.4521, 0.6964, 0.3028], ["O", 0.0722, 0.6244, 0.565], ["O", 0.2152, 0.6865, 0.198], ["O", 0.9167, 0.2533, 0.7692], ["O", 0.6287, 0.3446, 0.921], ["O", 0.3418, 0.7849, 0.91], ["O", 0.1115, 0.2132, 0.3762], ["O", 0.9392, 0.9896, 0.0598], ["O", 0.4864, 0.0831, 0.45], ["O", 0.1177, 0.9928, 0.1997], ["N", 0.5347, 0.8912, 0.3593], ["O", 0.9823, 0.229, 0.1698], ["O", 0.5754, 0.8575, 0.8679], ["Nb", 0.294, 0.7071, 0.338], ["Nb", 0.3867, 0.3353, 0.5965], ["O", 0.4638, 0.2913, 0.7479], ["N", 0.1638, 0.5988, 0.9655], ["O", 0.5825, 0.5057, 0.7279], ["N", 0.0602, 0.4765, 0.3474], ["Nb", 0.8164, 0.9827, 0.1704], ["O", 0.9479, 0.3875, 0.0225], ["Nb", 0.3476, 0.1419, 0.0343], ["Nb", 0.9359, 0.5896, 0.6722], ["Ti", 0.0653, 0.7825, 0.5676], ["Nb", 0.153, 0.9488, 0.3493], ["N", 0.3337, 0.9646, 0.7649], ["O", 0.5465, 0.8486, 0.5865], ["O", 0.1344, 0.8005, 0.402], ["O", 0.2199, 0.2166, 0.105], ["Nb", 0.096, 0.7169, 0.082], ["O", 0.6918, 0.122, 0.8839], ["O", 0.9796, 0.7825, 0.1834], ["Ti", 0.0846, 0.2702, 0.0318], ["Nb", 0.415, 0.9998, 0.3276], ["O", 0.7253, 0.9165, 0.6722]]}, "run_times": ["r²SCAN and HSE06 on the channel's crystal in our DFT code (8 atoms): 8 s on 16 vCPUs (Intel Xeon).", "melt, quench and vibrations of the glass with PET-MAD, 6 runs (108 atoms): 1,776 to 2,561 s each on 4 vCPUs (AMD EPYC).", "r²SCAN relaxation of the glass in our DFT code, 6 runs (108 atoms): 323 to 828 s each on 16 vCPUs (AMD EPYC, Intel Xeon).", "levels of the glass in our DFT code, once with HSE06 and twice with dielectric-dependent PBE0, 6 runs (108 atoms): 429 to 941 s each on 16 vCPUs (AMD EPYC, Intel Xeon).", "melt and quench of the insulator on the channel with PET-MAD, 10 runs (271 atoms): 695 to 1,587 s each on 16 vCPUs (AMD EPYC, Intel Xeon).", "r²SCAN relaxation of the stack in our DFT code, 10 runs (367 atoms): 182 to 690 s each on 16 vCPUs (AMD EPYC, Intel Xeon)."]}